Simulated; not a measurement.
{"formula": "K3NbO3S", "space_group": "P2_1/m", "property": "Bader charges", "method": {"name": "r²SCAN, with Bader's analysis of the density", "program": "our DFT code", "known_error": "In our tests on over 100 crystals, our DFT code's and VASP's mean charges of an element differed by 0.01 e in the median, and by about 0.3 e at most, in perchlorates, where our DFT code's match a calculation with all the electrons."}, "notes": ["A Bader charge is not an oxidation state: in a salt it's usually smaller, and in an alloy it also counts how the atoms share the space.", "Our own script averages the atoms' charges, and gives any maximum of the density on a bond between two like atoms of a non-metal or metalloid to those atoms.", "The remaining notes are on the crystal's structure and ground state.", "In a wide-gap oxide of Ti, V, Nb, Ta, Mo or W, the gap in r²SCAN is typically 0 to 15% below the measured edge of absorption, by our tests."], "values": {"mean_charges_e": {"K": 0.85, "Nb": 2.46, "O": -1.24, "S": -1.29}, "mean_basin_volumes_Å3": {"K": 21.5, "Nb": 12.6, "O": 20.6, "S": 39.9}}, "structure": {"cell": {"a": 6.815, "b": 6.115, "c": 8.883, "beta": 103.95}, "sites": [["K", "2e", 0.191, 0.25, 0.033], ["K", "2e", 0.2548, 0.25, 0.4955], ["K", "2e", 0.7322, 0.25, 0.2185], ["Nb", "2e", 0.7887, 0.25, 0.7096], ["O", "2e", 0.6748, 0.25, 0.5011], ["O", "4f", 0.0526, 0.5081, 0.2369], ["S", "2e", 0.5334, 0.25, 0.8483]], "relaxed_in": "r²SCAN", "starting_structure": "a calculated one from the Open Quantum Materials Database"}, "ground_state": {"method": "r²SCAN", "program": "our DFT code", "energy_above_hull_meV_per_atom": 20, "magnetic_order": "none"}, "run_times": {"this_property": ["Our DFT code, r²SCAN single point with Bader charges (16 atoms, 120 k-points): 21 s on 16 vCPUs (Intel Xeon)."]}}